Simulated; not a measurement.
{"formula": "C11H20Cl3GaN2", "space_group": "P-1", "property": "Bader charges", "method": {"name": "r²SCAN+rVV10, with Bader's analysis of the density", "program": "our DFT code", "known_error": "In our tests on over 100 crystals, our DFT code's and VASP's mean charges of an element differed by 0.01 e in the median, and by about 0.3 e at most, in perchlorates, where our DFT code's match a calculation with all the electrons."}, "notes": ["Sites are numbered by element in the order of the structure's list, and are given only where an element's atoms differ by 0.05 e or more.", "A Bader charge is not an oxidation state: in a salt it's usually smaller, and in an alloy it also counts how the atoms share the space.", "Our own script averages the atoms' charges, and gives any maximum of the density on a bond between two like atoms of a non-metal or metalloid to those atoms.", "The remaining notes are on the crystal's structure and ground state.", "In a crystal of molecules, the gap in r²SCAN+rVV10 was typically 35 to 45% narrower than by G₀W₀ in our tests."], "structure": {"cell": {"a": 9.128, "b": 9.344, "c": 10.21, "alpha": 99.92, "beta": 97.83, "gamma": 117.96}, "sites": [["N", "2i", 0.1584, 0.1777, 0.2755], ["N", "2i", 0.249, 0.001, 0.2524], ["H", "2i", 0.0064, 0.2265, 0.0545], ["H", "2i", 0.0475, 0.6266, 0.5981], ["H", "2i", 0.0549, 0.6399, 0.8531], ["H", "2i", 0.06, 0.2871, 0.4886], ["H", "2i", 0.0891, 0.8727, 0.7536], ["H", "2i", 0.1108, 0.7464, 0.1735], ["H", "2i", 0.1638, 0.4277, 0.1607], ["H", "2i", 0.1766, 0.472, 0.4369], ["H", "2i", 0.214, 0.8026, 0.4221], ["H", "2i", 0.28, 0.6749, 0.3281], ["H", "2i", 0.3048, 0.6964, 0.0729], ["H", "2i", 0.3315, 0.8845, 0.0376], ["H", "2i", 0.3412, 0.6734, 0.6451], ["H", "2i", 0.4011, 0.5267, 0.3958], ["H", "2i", 0.428, 0.4915, 0.227], ["H", "2i", 0.4042, 0.8182, 0.805], ["H", "2i", 0.4004, 0.8846, 0.6532], ["H", "2i", 0.4292, 0.8885, 0.4071], ["H", "2i", 0.4849, 0.8886, 0.1676], ["H", "2i", 0.4278, 0.4994, 0.6363], ["Ga", "2i", 0.137, 0.1655, 0.782], ["C", "2i", 0.0365, 0.2402, 0.2697], ["C", "2i", 0.0391, 0.319, 0.1509], ["C", "2i", 0.0593, 0.35, 0.4081], ["C", "2i", 0.1066, 0.0123, 0.2471], ["C", "2i", 0.245, 0.8385, 0.2217], ["C", "2i", 0.2953, 0.8, 0.3537], ["C", "2i", 0.3346, 0.272, 0.3008], ["C", "2i", 0.3489, 0.8285, 0.1196], ["C", "2i", 0.392, 0.1598, 0.2872], ["C", "2i", 0.4372, 0.4568, 0.3235], ["C", "2i", 0.4296, 0.8037, 0.7033], ["Cl", "2i", 0.1847, 0.4224, 0.8044], ["Cl", "2i", 0.2379, 0.1069, 0.6086], ["Cl", "2i", 0.288, 0.1664, 0.9687]], "relaxed_in": "r²SCAN+rVV10", "starting_structure": "a measured one from the Crystallography Open Database"}, "values": {"mean_charges_e": {"N": -1.31, "H": 0.03, "Ga": 1.59, "C": 0.21, "Cl": -0.64}, "charges_of_unlike_sites_e": {"H1": 0.03, "H2": 0.02, "H3": 0.04, "H4": 0.05, "H5": 0.04, "H6": 0.06, "H7": 0.02, "H8": 0.0, "H9": 0.03, "H10": 0.02, "H11": 0.03, "H12": 0.02, "H13": 0.04, "H14": 0.03, "H15": 0.06, "H16": 0.05, "H17": 0.05, "H18": 0.02, "H19": 0.04, "H20": 0.05, "C1": 0.37, "C2": -0.02, "C3": -0.02, "C4": 0.75, "C5": 0.35, "C6": -0.02, "C7": 0.42, "C8": -0.03, "C9": 0.42, "C10": 0.01, "C11": 0.01}, "mean_basin_volumes_Å3": {"N": 10.5, "H": 6.5, "Ga": 10.8, "C": 9.1, "Cl": 33.5}}, "ground_state": {"method": "r²SCAN+rVV10", "program": "our DFT code", "energy_above_hull_meV_per_atom": 102, "magnetic_order": "none"}, "notes_on_the_results": {"notes": ["The remaining notes are on the crystal's structure and ground state.", "Its volume ends 8% smaller than in the measured structure from which it began. The calculation leaves out thermal and zero-point expansion."]}, "run_times": {"this_property": ["Our DFT code, r²SCAN+rVV10 single point with Bader charges (74 atoms, 60 k-points): 42 s on 16 vCPUs (AMD EPYC)."]}}